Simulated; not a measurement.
{"formula": "Sc4NiRh2Ag", "space_group": "R-3m", "property": "Bader charges", "method": {"name": "r²SCAN, with Bader's analysis of the density", "program": "our DFT code", "known_error": "In our tests on over 100 crystals, our DFT code's and VASP's mean charges of an element differed by 0.01 e in the median, and by about 0.3 e at most, in perchlorates, where our DFT code's match a calculation with all the electrons."}, "notes": ["A Bader charge is not an oxidation state: in a salt it's usually smaller, and in an alloy it also counts how the atoms share the space.", "Our own script averages the atoms' charges, and gives any maximum of the density on a bond between two like atoms of a non-metal or metalloid to those atoms.", "Electrons between the atoms, as in an electride, count as an atom's unless the density has a maximum there."], "structure": {"cell": {"a": 4.589, "c": 22.565}, "sites": [["Sc", "6c", 0, 0, 0.12], ["Sc", "6c", 0, 0, 0.3712], ["Ni", "3a", 0, 0, 0], ["Rh", "6c", 0, 0, 0.2506], ["Ag", "3b", 0, 0, 0.5]], "relaxed_in": "r²SCAN", "starting_structure": "a calculated one from the Alexandria database"}, "values": {"mean_charges_e": {"Sc": 1.54, "Ni": -1.29, "Rh": -1.89, "Ag": -1.11}, "mean_basin_volumes_Å3": {"Sc": 10.8, "Ni": 19.8, "Rh": 25.8, "Ag": 22.6}}, "ground_state": {"method": "r²SCAN", "program": "our DFT code", "energy_above_hull_meV_per_atom": 35, "magnetic_order": "none"}, "run_times": {"this_property": ["Our DFT code, r²SCAN single point with Bader charges (8 atoms, 864 k-points): 18 s on 4 vCPUs (AMD EPYC)."]}}